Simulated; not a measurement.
{"step": "Al(CH3)3* → Al(CH3)2* + CH3*", "covered_by": "CH3*, 8 in the cell, or 7.5 a nm²", "face": "Rh(211)", "about": "Part of a network of reactions for the thermal atomic layer deposition of Rh on itself. The slab was cut from the crystal at rev-vdW-DF2's lattice (a = 3.811 Å), and is 8.4 Å thick, with its lowest 50% of atoms held. It has (111) terraces three atoms wide, between (100) steps. In rev-vdW-DF2's tests of this slab with Cl, CO and an adatom, a finer k-mesh than the energies' moved an energy of adsorption by up to 0.02 eV (1.3%), a wider cell (where the site was the same) by 0.006 eV (0.4%), and more held layers by 0.03 eV (1.7%), where the percentages are of those energies' mean size. The clean slab has no moment in rev-vdW-DF2, but r²SCAN+rVV10 has a magnetic state that is 2 meV an atom lower, which isn't used.", "method": "Plane-wave PAW DFT in our DFT code. rev-vdW-DF2 made the structures and vibrations, from starts that learned potentials proposed, and r²SCAN+rVV10, optB88-vdW and RPBE are single points on those structures. optB88-vdW is close kin to rev-vdW-DF2, so their agreement shows little. RPBE has no dispersion, so it binds large fragments too weakly, to the slab and to each other. A star marks what is adsorbed. Energies are electronic, with no zero-point energy unless they say so. PET-MAD ran with D3 dispersion. The slab is Rh72, with its lowest 36 atoms held, in a cell of 1.07 nm² by 25 Å, with a dipole correction. Its k-mesh is 2×2 shifted for structures and 3×3 for energies, which are extrapolated from a Gaussian smearing of 0.2 eV. Each energy had a search for lower electronic states. rev-vdW-DF2's also tested for a magnet, and the other methods have spin only where it found one. In a bond or a structure the slab's atoms are marked (s) and the layer's (l), and z is from the slab's highest atom under the layer alone. Atoms count as bonded within 1.22 times the sum of their covalent radii plus 0.1 Å, and hollows of different stacking aren't told apart. Wavenumbers are with the slab held still, so by the reduced mass the stretch of a bond to one of its atoms is too low, by up to about half where that atom is much the lighter. The layer is held still too, so the stretch of a heavy atom's bond to one of its light atoms can be several times too low. The layer's copies are spectators, and whatever the equation names is added to them. Every structure has that same count, which stay whole on the slab but are arranged anew, and its energy is taken against the layer alone, as its own search arranged it, which needn't be the lowest way. What is added can squeeze the spectators into the rest of a small cell, which can cost more than on a wide face at this coverage. Only a metal atom that is added, bare or in a complex, may bond to spectators, and not if one of its ligands is their like. Any other bond to one counts as another species, and so as another step. Whether such a layer would form, or last at a process's temperature, isn't tested here. Each reactant and product is at its lowest found, in a cell of its own with the whole layer. But Al(CH3)3* was sought by landing the free molecule, so a lower form may lie behind a barrier. A path may pass through such a form, and the values still count from the given one.", "the_layer_alone_in_rev-vdW-DF2": {"copies_by_their_bonds": {"C to 1 Rh": 6, "C to 2 Rh; H to 1 Rh": 2}}, "search": "The learned potential PET-MAD began 18 scans and 40 guesses with the bonds half made, tried tops in 80 further arrangements of the spectators, and refined the lowest. DFT tried 3 of its lowest paths, and a lower one may exist. Moves between sites, of the spectators too, are taken to be faster than the step.", "known_errors": ["Against 15 barriers of small molecules on Ru, Rh, Ir and NiAl, derived from measurements (three are those of functionals that match molecular beams, one of them RPBE), the mean absolute error was 0.41 eV (46% of the mean size) in rev-vdW-DF2, 0.50 (55%) in r²SCAN+rVV10, 0.35 (39%) in optB88-vdW and 0.16 (18%) in RPBE. On average rev-vdW-DF2 put the 7 from the gas 0.56 eV (77%) too low, the 5 splittings on the surface 0.29 eV (31%) too low and the 3 recombinations 0.28 eV (22%) too high. In rev-vdW-DF2, 29 differences between them of over 0.2 eV (0.87 on average) were 58% off, and 86% had the right sign. So rev-vdW-DF2 missed our pass mark (0.2 eV and 25%, with differences under 50% off and 85% right in sign). RPBE met it. Trends between faces are barely tested. No measured case had a halogen, a precursor or a large ligand, or was on Mo or a silicide.", "In all 26 whole reactions that were checked against tabulated enthalpies (of metal halides, carbonyls and RuO₄), all four methods put the way from the gaseous precursor to the film too far uphill, by a mean 1.6 to 1.9 eV a molecule (47% to 57% of the mean size). Their spread doesn't show this error, and how it's shared among the steps is unknown.", "That check is of clean faces. Among spectators only two values were checked, water's binding among O on Ru and CO's barrier to burning among O on Rh (with 0.44 of a layer, against the measured 0.5), and the mean absolute error was 0.18 eV (20% of the mean size) in rev-vdW-DF2, 0.33 (37%) in r²SCAN+rVV10, 0.18 (21%) in optB88-vdW and 0.27 (30%) in RPBE. These are too few for a pass.", "A lower arrangement may exist. A fragment that is no step's reactant has seldom had such a start.", "Of 161 random states and tops on covered faces, a search twice as long from another seed found one lower by over 0.1 eV for 29 (18%), by 1.12 eV at most, and only a higher one for 25. It found one for 1 of the 2 that had none.", "In 14 random cases with no spin in the narrower cells, VASP's r²SCAN+rVV10 gave the saddles' heights over their two ends within 0.008 eV of this program's on average (1.0% of their mean size), and 0.04 eV at worst."], "outcome": "The top is a saddle that was converged on DFT's forces, with a negative curvature along its mode. DFT relaxations from its two sides gave the structures before and after it. Those could stop at 0.05 eV/Å, so either may be a shelf and no true minimum.", "top_above_the_reactants_eV": {"covered": {"rev-vdW-DF2": 0.97, "r²SCAN+rVV10": 0.69, "optB88-vdW": 1.25, "RPBE": 2.65, "range": "1.96 eV, 141% of their mean size (0.56 eV without RPBE)"}}, "top_above_the_free_molecule_eV": {"covered": {"rev-vdW-DF2": 0.51, "r²SCAN+rVV10": 0.13, "optB88-vdW": 0.63, "RPBE": 2.89, "range": "2.76 eV, 265% of their mean size (0.50 eV without RPBE)", "signs": "agree"}}, "entrance": {"about": "A rough estimate of what it costs to get through the layer. PET-MAD pressed the molecule through the layer onto the slab and lifted it off in several ways, and DFT relaxed only the highest point of the lowest one or two, with the height of its centre held and springs that keep its bonds from stretching far, which can raise it. A point whose layer then moved by over 0.8 Å is passed over, so the easiest way in may be lower. It lay 3.1 Å from the slab. That is no saddle, it includes any rearranging of the layer, and the factor has no entropy. The layer moved by up to 0.7 Å in that relaxation, so a point further in may lie higher.", "above_the_free_molecule_eV": {"rev-vdW-DF2": 0.51, "r²SCAN+rVV10": 0.24, "optB88-vdW": 0.51, "RPBE": 2.14, "range": "1.90 eV, 224% of their mean size (0.27 eV without RPBE)", "signs": "agree"}, "°C": [200, 300, 400], "log10_Boltzmann_factor": {"rev-vdW-DF2": [-5.4, -4.5, -3.8], "r²SCAN+rVV10": [-2.6, -2.1, -1.8], "optB88-vdW": [-5.4, -4.5, -3.8], "RPBE": [-22.8, -18.8, -16.0], "range": [20.2, 16.7, 14.2], "range_without_RPBE": [2.8, 2.4, 2.0]}}, "rates": {"about": "By transition-state theory, at kT/h over the highest in free energy of the top and the two sides, with no tunnelling, diffusion or count of equivalent paths. Where two fragments meet, a constant is per site, and is to be multiplied by both coverages. The adsorbate's atoms vibrate harmonically on a rigid slab, with imaginary modes and those under 50 cm⁻¹ raised to that, which understates the entropy of what is loosely bound. They leave out the layer's own vibrations and the entropy of its arrangements. The products apart have no energy here, so no rise to them is counted.", "°C": [200, 300, 400], "forward": {"rev-vdW-DF2_zero_point_change_to_the_top_eV": 0.05, "rev-vdW-DF2_prefactor_over_the_top_at_300_°C_per_s": "6.5e+09", "log10_rate_constant_per_s": {"rev-vdW-DF2": [-1.0, 0.8, 2.1], "r²SCAN+rVV10": [2.1, 3.4, 4.3], "optB88-vdW": [-3.9, -1.6, 0.1], "RPBE": [-18.9, -13.9, -10.5], "range": [21.0, 17.3, 14.8], "range_without_RPBE": [6.0, 5.0, 4.2]}}, "from_the_gas": {"about": "Of an ideal gas that is trapped at every collision, and then either leaves or takes this step, on 15 sites a nm². It assumes a free way to where the path begins, which may be a ready hole in the layer, so the real chance may be orders of magnitude lower, as by the entrance's factor.", "collisions_per_site_and_s_at_10_Pa": [9500.0, 8600.0, 8000.0], "log10_chance_per_collision_if_the_way_in_is_free": {"rev-vdW-DF2": [-13.6, -12.4, -11.6], "r²SCAN+rVV10": [-9.5, -9.1, -8.7], "optB88-vdW": [-14.9, -13.5, -12.5], "RPBE": [-38.9, -33.3, -29.4], "range": [29.4, 24.2, 20.7], "range_without_RPBE": [5.4, 4.4, 3.8]}}}, "in_rev-vdW-DF2": {"apart": {"Al(CH3)3*": "it lies clear of the slab", "CH3*": "C to 1 Rh"}, "along_the_path": {"before": {"eV_against_the_top_on_the_structures_mesh": -0.17, "parting_Al1–C2_Å": 2.26, "bonded": "Al to 3 Rh; C to 1 Rh (×2)"}, "top": {"eV_against_the_top_on_the_structures_mesh": 0.0, "parting_Al1–C2_Å": 2.77, "bonded": "Al to 4 Rh; C to 1 Rh (×2)"}, "after": {"eV_against_the_top_on_the_structures_mesh": -0.05, "parting_Al1–C2_Å": 3.17, "bonded": "Al to 3 Rh; C to 1 Rh (×2)"}}, "at_the_top": {"bonds_to_the_slab_Å": {"Al1–Rh(s)": [2.4, 2.45, 2.87, 3.12], "C2–Rh(s)": [2.09], "C6–Rh(s)": [2.27]}, "own_bonds_Å": {"Al1–C6": 2.17, "Al1–C10": 1.97}, "bader_charge_e": 0.7, "bader_charges_e": {"Al1": 2.07, "C2": -0.2, "C6": -0.52, "C10": -0.7}, "work_function_eV": {"the_layer_alone": 4.63, "with_it": 4.52}, "wavenumbers_cm-1": "59i 106 131 153 189 189 202 212 228 252 295 338 417 454 542 621 632 651 680 681 692 1129 1164 1182 1373 1387 1395 1398 1405 1416 2890 2917 2933 2982 2989 3001 3030 3039 3049", "to_the_nearest_spectators_Å": ["H3–H(l) 1.90", "H9–H(l) 1.95", "H5–H(l) 1.99"], "structure_Å": "Al1 0.00 0.00 1.53; C2 -2.69 0.63 1.40; H3 -2.79 -0.43 1.63; H4 -2.06 1.14 2.15; H5 -3.68 1.10 1.49; C6 0.80 1.88 2.24; H7 1.50 1.21 2.78; H8 -0.02 2.14 2.93; H9 1.38 2.79 2.04; C10 -0.36 -0.88 3.26; H11 -0.91 -0.19 3.91; H12 -0.94 -1.80 3.17; H13 0.59 -1.13 3.77; Rh(s) 0.00 -0.78 -0.79; Rh(s) -2.10 0.89 -0.60; Rh(s) 0.35 1.83 0.02; Rh(s) 2.41 0.02 -0.03; H(l) -3.59 -2.02 2.30; H(l) 1.15 4.56 1.25; H(l) -5.08 -0.17 2.10"}}, "notes": ["On the clean face's lowest proposed path DFT found no saddle, as it only falls towards the products, so there is no top to compare.", "Al(CH3)3* is bound differently on the clean face (Al to 4 Rh; C to 1 Rh (×3); H to 1 Rh), so the two faces' values are of unlike states.", "In RPBE the reactant lies above the free molecule at this structure, so barriers and rates from that state mean little there."], "doubts": ["Some of these results are doubtful; see the notes after them."], "notes_on_the_results": {"doubts": ["In rev-vdW-DF2 2 of 6 starts of Al(CH3)3* didn't stay as they were. The lowest of those bonded to a spectator, or changed or pushed off one, 0.47 eV above the given state.", "On PET-MAD 9 of 56 starts of Al(CH3)3* broke up, so it may split where it reaches the slab, as most of those starts put it in a ready hole in the layer. Its state is only the lowest that stayed whole.", "In rev-vdW-DF2 3 of 5 starts of Al(CH3)3* on the clean face didn't stay as they were. The lowest of those became Al(CH3)* + 2 CH3*, 1.49 eV below the given state, which may be short-lived.", "On PET-MAD 56 of 112 starts of Al(CH3)3* on the clean face broke up, so it may split as it lands. Its state is only the lowest that stayed whole."]}, "run_times": ["a search for a fragment's layers with the learned potential PET-MAD (136 atoms): 6,248 s on 16 vCPUs (AMD EPYC).", "anneals by molecular dynamics, and relaxations with a learned potential, and not DFT (104 atoms): 113 s on one shared H100.", "relaxations with a learned potential, and not DFT (104 atoms): 2 s on one shared H100.", "rev-vdW-DF2 relaxation of a slab in our DFT code, 5 runs (104 atoms): 213 to 346 s each on 16 vCPUs (AMD EPYC).", "rev-vdW-DF2 single point on a slab in our DFT code, with a search for lower electronic states, 3 runs (104 to 117 atoms): 39 to 665 s each on 16 vCPUs (AMD EPYC).", "a search for a fragment's poses with the learned potential PET-MAD (85 atoms): 1,644 s on 16 vCPUs (Intel Xeon).", "a search for a step's saddles with the learned potential PET-MAD, 2 runs (85 to 117 atoms): 1,868 to 2,231 s each on 16 vCPUs (AMD EPYC, Intel Xeon).", "a search for a fragment's poses among spectators with the learned potential PET-MAD (117 atoms): 1,317 s on 16 vCPUs (Intel Xeon).", "rev-vdW-DF2 search for a saddle and its ends in our DFT code, with the learned potential PET-MAD choosing the steps (117 atoms): 1,694 s on 16 vCPUs (AMD EPYC).", "r²SCAN+rVV10 single point on a slab in our DFT code, with a search for lower electronic states, 2 runs (104 to 117 atoms): 203 to 216 s each on 16 vCPUs (AMD EPYC).", "optB88-vdW single point on a slab in our DFT code, with a search for lower electronic states, 2 runs (104 to 117 atoms): 80 to 153 s each on 16 vCPUs (AMD EPYC, Intel Xeon).", "RPBE single point on a slab in our DFT code, with a search for lower electronic states, 2 runs (104 to 117 atoms): 54 to 59 s each on 16 vCPUs (AMD EPYC).", "rev-vdW-DF2 force constants of an adsorbate by finite differences in our DFT code, 3 runs (117 atoms): 410 to 872 s each on 16 vCPUs (AMD EPYC, Intel Xeon)."]}